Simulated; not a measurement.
{"formula": "Zr4W3", "space_group": "P6/mmm", "property": "orbital make-up of the electronic states", "method": {"name": "r²SCAN, with Löwdin's projections of the states", "program": "our DFT code", "known_error": "In our tests on 61 crystals, our DFT code and VASP agreed within 0.05 eV on a centre and 1 point on a share nine times in ten, but another choice of orbitals often changes a share by 10 to 60% of itself, and typically moves a centre by 0.1 eV, or by 0.3 for an early metal's d and 0.7 for a metal's p."}, "notes": ["Our DFT code projects the states on free atoms' orbitals, made orthogonal by Löwdin's method, and our own script averages over energy, so counts and shares are approximate.", "A shell's centre is the mean energy of the middle 80% of its filled states, over all its element's atoms, and its marks are the means around their 10% and 90% points. Its count includes its share of the bonds, so a formally empty shell has one too.", "Energies are from the Fermi level, and states are counted down to −17 eV. A shell may have gaps between its marks, so its centre is a mean and needn't be a level. Weight in a distant band can pull a mark far out, and the centre too.", "Densities of states are of both spins, and are converged to about 5%, except beside narrow peaks and in dips. Those at the Fermi level are averaged over about 0.1 eV, so beside a steep edge they take in its tail.", "The rest of the states lies in shells that aren't named, such as most elements' outer s, or in no orbital, as between the atoms. Most metals' empty p shells aren't projected on, so their neighbours' counts and shares take in part of that weight.", "These states are calculated without spin–orbit coupling, which would split W 5d."], "structure": {"cell": {"a": 5.308, "c": 5.65}, "sites": [["Zr", "2c", "1/3", "2/3", 0], ["Zr", "2e", 0, 0, 0.2353], ["W", "3g", 0.5, 0, 0.5]], "relaxed_in": "r²SCAN", "starting_structure": "a calculated one from the Alexandria database"}, "values": {"filled_shells": {"Zr 4d": {"electrons_per_atom": 3.1, "centre_eV": -1.43, "lower_mark_eV": -3.4, "upper_mark_eV": -0.3}, "W 5d": {"electrons_per_atom": 5.0, "centre_eV": -2.01, "lower_mark_eV": -3.7, "upper_mark_eV": -0.6}}, "states_at_the_fermi_level_per_eV_per_atom": 0.85, "mean_states_per_eV_per_atom_in_ranges_from_the_fermi_level": {"−1.5 to 0 eV": 1.45, "−0.3 to 0 eV": 1.02, "0 to 0.3 eV": 0.89, "0 to 1.5 eV": 0.72}, "shares_at_the_fermi_level_percent": {"Zr 4d": 56, "W 5d": 28, "the rest": 16}, "states_at_the_fermi_level_per_eV_per_atom_of_its_element": {"Zr 4d": 0.83, "W 5d": 0.55}}, "ground_state": {"method": "r²SCAN", "program": "our DFT code", "energy_above_hull_meV_per_atom": 114, "magnetic_order": "none"}, "notes_on_the_results": {"notes": ["Within 1.5 eV of the Fermi level the density of states, per eV and atom and averaged over about 0.1 eV, is highest (1.99) at the lower end of that range. Within 1.5 eV of the Fermi level it is lowest (0.48) at +0.70 eV."]}, "run_times": {"this_property": ["Our DFT code, r²SCAN single point with density of states (7 atoms, 448 k-points, 2,352-point k-mesh for the density of states): 48 s on 4 vCPUs (Intel Xeon)."]}}